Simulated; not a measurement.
{"formula": "RbCaBrCl2", "space_group": "P4mm", "property": "spin–orbit splittings at the band edges", "method": {"name": "r²SCAN with spin–orbit coupling", "program": "dft", "known_error": "In our tests on 11 semiconductors with no atom heavier than tellurium, r²SCAN's split-off energies were typically 5% under the measured ones (in Carrier and Wei, arXiv:cond-mat/0403409), while its gaps are usually too narrow, and its spin splittings have had only one test against measurement (Sakano et al., arXiv:1205.3005)."}, "notes": ["The bands, and so the gap, were made self-consistent with spin–orbit coupling, with no atom moved.", "The remaining notes are on the crystal's structure and ground state.", "The gap of a halide in r²SCAN+rVV10 is typically 25 to 35% too narrow, by our tests."], "values": {"r²SCAN_gap_without_the_coupling_eV": 5.44, "r²SCAN_gap_with_the_coupling_eV": 5.34, "valence_top_at": "A", "conduction_bottom_at": "Γ", "valence_spin_splitting_meV": 0, "valence_spin_splitting_coefficient_α_eV_Å": "under 0.05", "conduction_spin_splitting_meV": 0, "conduction_spin_splitting_coefficient_α_eV_Å": "under 0.05"}, "structure": {"cell": {"a": 5.326, "c": 5.692}, "sites": [["Rb", "1a", 0, 0, 0], ["Ca", "1b", 0.5, 0.5, 0.44], ["Br", "1b", 0.5, 0.5, 0.9363], ["Cl", "2c", 0.5, 0, 0.4207]], "relaxed_in": "r²SCAN+rVV10", "starting_structure": "a calculated one, made by putting other elements into a structure from the Materials Project or the Crystallography Open Database and relaxing it with the learned potential PET-OMat"}, "ground_state": {"method": "r²SCAN+rVV10", "program": "dft", "energy_above_hull_meV_per_atom": 28, "magnetic_order": "none"}, "notes_on_the_results": {"notes": ["Without the coupling, the valence edge at A has three levels within 208 meV. With it, the second pair of levels there lies 179 meV lower than the first, and the third 315 meV lower. The closest fit to one threefold level has a split-off energy of 170 meV. That doesn't count as a value, since the fit misses one of the levels by 62 meV.", "Without the coupling, the conduction edge isn't a threefold level that lies clear of the other bands, so it gets no split-off energy.", "Spins at the valence edge: the band's two branches lie within 1 meV of each other. Near A they have no splitting that is linear in k, or one with a coefficient under 0.05 eV Å. The fit gives about 0.005, which is too small to be resolved here.", "Spins at the conduction edge: the band's two branches lie within 1 meV of each other. Near Γ they have no splitting that is linear in k, or one with a coefficient under 0.05 eV Å. The fit gives about 0.012, which is too small to be resolved here."]}, "run_times": {"this_property": ["r²SCAN single point, 2 runs (5 atoms): 4 s (54 k-points) and 7 s (250 k-points) on 4 vCPUs (AMD EPYC).", "r²SCAN single point with band energies, 2 runs (5 atoms, 54 k-points): 5 s (bands at 58 k-points) and 9 s (bands at 20 k-points) on 4 vCPUs.", "r²SCAN+SOC single point with band energies (5 atoms, 54 k-points, with a search for the band edges over many further k-points): 14 s on 16 vCPUs (Intel Xeon).", "Together these used 5.4 vCPU-minutes."]}}